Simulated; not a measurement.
{"series": "Loss of PH3 from MH3(PH3) as a neutral molecule, in the gas", "what_changes": "the central atom, M", "about": "These values are gathered from the members' own records, and the series may have further members that aren't given here. A pair of members is compared in the methods that have both. The methods disagree on it if two put it in opposite orders, each by more than any stated margin, and it's otherwise too close to tell if one is within that margin. Signs are counted likewise. A percentage is null where the mean size is within the margin. Agreement between methods doesn't show that they're right.", "quantities": [{"quantity": "the reaction's enthalpy at 298 K, in kJ/mol", "methods_and_checks": ["Single points, in Gaussian bases, on PBE0-D3(BJ) structures, with shared vibrational and spin–orbit terms. CCSD(T) is in a triple-zeta basis, with MP2's correction to quadruple zeta. A member may never have been made. The check that follows covers only the members that are marked as within it. On 25 measured binding enthalpies of neutral ligands (mostly CO on transition metals, and amines and ethers on group 13), ωB97M-V is off by a mean of 13 kJ/mol (12%), and misses the marks that were set beforehand."], "members": [{"member": "BH3(PH3)", "note": "It's within the check.", "ωB97M-V": 94.4, "PBE0-D3(BJ)": 118.8, "r²SCAN-D4": 116.3, "ωB97M(2)": 95.3, "CCSD(T)": 90.0}, {"member": "AlH3(PH3)", "note": "It's within the check.", "ωB97M-V": 54.6, "PBE0-D3(BJ)": 68.1, "r²SCAN-D4": 67.0, "ωB97M(2)": 55.1, "CCSD(T)": 55.3}, {"member": "GaH3(PH3)", "note": "It's within the check.", "ωB97M-V": 44.3, "PBE0-D3(BJ)": 55.6, "r²SCAN-D4": 57.6, "ωB97M(2)": 48.4, "CCSD(T)": 47.7}, {"member": "InH3(PH3)", "note": "It's within the check.", "ωB97M-V": 37.9, "PBE0-D3(BJ)": 44.5, "r²SCAN-D4": 45.0, "ωB97M(2)": 41.1, "CCSD(T)": 39.0}], "agreement": {"margin": 4.0, "all methods": {"on_each_member's_sign": {"agree": 4, "disagree": 0}, "on_each_pair's_order": {"agree": 6, "disagree": 0}}, "PBE0-D3(BJ) against ωB97M-V": {"on_each_member's_sign": {"agree": 4, "disagree": 0}, "on_each_pair's_order": {"agree": 6, "disagree": 0}, "mean_difference": 13.9, "mean_absolute_difference_as_percent_of_the_mean_size": 24.1, "mean_absolute_difference_in_changes_between_members_as_percent_of_their_mean_size": 30.9}, "r²SCAN-D4 against ωB97M-V": {"on_each_member's_sign": {"agree": 4, "disagree": 0}, "on_each_pair's_order": {"agree": 6, "disagree": 0}, "mean_difference": 13.7, "mean_absolute_difference_as_percent_of_the_mean_size": 23.7, "mean_absolute_difference_in_changes_between_members_as_percent_of_their_mean_size": 25.2}, "ωB97M(2) against ωB97M-V": {"on_each_member's_sign": {"agree": 4, "disagree": 0}, "on_each_pair's_order": {"agree": 6, "disagree": 0}, "mean_difference": 2.17, "mean_absolute_difference_as_percent_of_the_mean_size": 3.8, "mean_absolute_difference_in_changes_between_members_as_percent_of_their_mean_size": 7.3}, "CCSD(T) against ωB97M-V": {"on_each_member's_sign": {"agree": 4, "disagree": 0}, "on_each_pair's_order": {"agree": 6, "disagree": 0}, "mean_difference": 0.2, "mean_absolute_difference_as_percent_of_the_mean_size": 4.2, "mean_absolute_difference_in_changes_between_members_as_percent_of_their_mean_size": 13.2}}}, {"quantity": "the length of the bond that breaks, in Å", "methods_and_checks": ["Relaxed in PBE0-D3(BJ), in the DFT code. On 33 measured gas-phase bond lengths, PBE0-D3(BJ) is off by a mean of 0.009 Å (0.5%), and passes the marks that were set beforehand."], "members": [{"member": "BH3(PH3)", "PBE0-D3(BJ)": 1.911}, {"member": "AlH3(PH3)", "PBE0-D3(BJ)": 2.515}, {"member": "GaH3(PH3)", "PBE0-D3(BJ)": 2.522}, {"member": "InH3(PH3)", "PBE0-D3(BJ)": 2.784}]}]}